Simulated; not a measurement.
{"formula": "Ba3SrNi2", "space_group": "C2/m", "property": "a calculation that gave no result", "of": {"calculation": "the spins' linear response", "settings": {"transition": "Curie", "functional": "r2SCAN"}}, "method": {"name": "the spins' linear response, for the crystal as relaxed in r²SCAN+rVV10", "program": "dft"}, "notes": ["The remaining notes are on the crystal's structure and ground state.", "r²SCAN+rVV10 can give a metal moments that are too large, or that the real one lacks, and can choose the wrong order."], "structure": {"cell": {"a": 19.495, "b": 4.276, "c": 14.713, "beta": 125.45}, "sites": [["Ba", "4i", 0.0937, 0, 0.4537], ["Ba", "4i", 0.0906, 0, 0.9551], ["Ba", "4i", 0.3362, 0, 0.2274], ["Sr", "4i", 0.3368, 0, 0.7233], ["Ni", "4i", 0.2542, 0, 0.4758], ["Ni", "4i", 0.2571, 0, 0.9796]], "relaxed_in": "r²SCAN+rVV10", "starting_structure": "a calculated one from the Alexandria database"}, "ground_state": {"method": "r²SCAN+rVV10", "program": "dft", "energy_above_hull_meV_per_atom": 49, "magnetic_order": "ferrimagnetic"}, "notes_on_the_results": {"notes": ["The calculation in r²SCAN gave no ordering temperature. The response couldn't be completed, as happens where a moment dies on the finer mesh or the state is unstable, so there are no values.", "The remaining notes are on the crystal's structure and ground state.", "Its opposed Ni moments are equal, as in an antiferromagnet, and it counts as ferrimagnetic only because no symmetry relates their sites."]}, "run_times": {"this_calculation": ["r²SCAN single point (12 atoms, 40 k-points, spin-polarised, light settings): 40 s on 4 vCPUs (AMD EPYC).", "r²SCAN single point with exchange couplings, stopped by an error (12 atoms, 225 k-points, spin-polarised): 15 min on 16 vCPUs (AMD EPYC).", "Together these used 4.0 vCPU-hours."]}}